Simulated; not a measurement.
{"what": "The least recoil energy that knocks O off a surface, as in sputtering and in the ion step of plasma atomic layer etching", "surface": "bare monoclinic WO₃(001)", "kick": "It's given to the O atom, along the outward normal.", "series": "Other records change the material, its ending, the modifier, its coverage, the kicked atoms or the angle.", "method": "Born–Oppenheimer molecular dynamics in plane-wave PAW DFT, with r²SCAN in VASP, a cutoff of 400 eV and no dipole correction. It has Γ alone, Gaussian smearing of 0.08 eV, whose free energy it follows, and the PAW files O and W.", "search": "The kicked atoms are given one common velocity, and the rest start still, at 0 K. Velocity Verlet moves them on VASP's forces, with no thermostat and a time step that keeps each move under about 0.1 Å. As bonds stretch, the electrons are solved again from spin-polarised starts, and a lower state is taken. A trial near the threshold then goes back to about where that state became the lower. The energy that it still gains is added to the outward motion of the kicked atoms and their ligands. A trial ends once the leading atom has turned back, or has come clear, with whatever it carries, by 2.5 Å more than the covalent radii's sum and at least 4 Å, or by 0.8 Å less once it's over the whole slab and pulled by under 0.2 eV/Å. One that does neither in 1.6 ps or 700 steps, or that nears the slab's next image, counts as not leaving. One that is clear counts as leaving if it has energy to spare. That is its kinetic energy along the normal, less the binding that remains and the numerical drift of the total energy, of which a hot molecule, or one with atoms that weren't kicked, is charged only its rise's share. The binding comes from the slab and the fragment calculated apart, each neutral and as it stands. Kicks are tried until one that takes it off and one that doesn't lie within 6%. That assumes that a stronger kick never does less, which can fail where the atom runs into others or can take them with it. Where that seemed likely, a weaker kick was tried too.", "limits": "This is one site and one direction, and counts only the first flight. What leaves is taken to be neutral, and the electrons stay in their lowest state that was found. Their total spin is free to change, which a real flight may be too quick for, and would then cost more. There are no vibrations, which would spread the threshold, and no spin–orbit coupling, which would lower it for a heavy open-shell atom. It isn't the ion energy at which sputtering begins, since an ion passes on only part of its energy, and that has to be turned outwards.", "check_against_measurements": "Three thresholds in r²SCAN were checked against electron-beam damage. A threshold's largest part is the energy to free an atom, which was checked by 24 elements' cohesive energies, without zero-point or spin–orbit terms. In r²SCAN those are a mean of 0.36 eV (6%) off, and the differences between elements 0.51 eV (25%), of which 94% have the right sign. The three thresholds meet the marks that were set beforehand, and those differences miss theirs, of 20%. Neither check has a surface of this sort, so it's unchecked.", "slab": "W₃₂O₉₆, over 108 Å². The slab was cut from the bulk crystal, with 4 layers of octahedra, of which the lowest 2 are held. Half of the outer W keep their upright O. Its back is bare and relaxed. The crystal's relaxed lattice is up to 2.5% from the measured one (Acta Cryst. B 25, 1420), and the slab's W planes lie 3 to 4% further apart than in that relaxed crystal. Its lattice is r²SCAN+rVV10's, from our DFT code. Its free atoms were relaxed in r²SCAN in VASP, to a largest force of 0.03 eV/Å.", "threshold_in_r²SCAN": {"eV": 8.08, "between_eV": [7.868, 8.301], "found": "as the middle of those two kicks, to within 2.7%", "the_O_leaves_just_above_it_as": "O", "ratio_to_the_frozen_removal_energy": 1.03}, "the_kicked_atoms": {"about": "In r²SCAN, before the kick. Bonds are judged by distance, up to 1.25 times the covalent radii's sum, but none is counted between a compound's cations, and only one for an H on a non-metal. Bader's charges scatter by about 0.1 e between like atoms.", "kicked_mass_Da": 16.0, "depth_of_the_O_under_the_highest_atom_Å": 0.0, "bonds_to_the_rest_Å": {"O–W": [1.69]}, "Bader_charges_e": {"the_kicked_O": -0.68, "mean_of_the_atoms_that_hold_it": {"W": 2.75}}, "the_slab's_gap_on_these_k_points_eV": 1.16}, "frozen_removal_energy": {"about": "The energy to take the kicked atoms far away with every atom frozen, theirs and the slab's, as single points on the r²SCAN structure. The slab and the free atoms are each neutral, and each the lowest that a few starting spins led to. The other methods start from r²SCAN's electronic states, and only rVV10 has long-range dispersion. Nothing relaxes, so it's more than a desorption energy.", "eV": {"r²SCAN": 7.83, "r²SCAN+rVV10": 7.89, "PBEsol": 8.37, "RPBE": 7.54, "HSE06": 7.54}, "the_methods": "agree that it costs energy", "spread_eV": 0.82, "spread_%_of_r²SCAN's": 10.5, "moments_in_r²SCAN_μB": {"free O": 2, "the slab that is left": 1.85}}, "trials_in_r²SCAN": [{"kick_eV": 7.868, "outcome": "the O turned back", "after_fs": 137, "steps_calculated": 55, "highest_rise_Å": 2.23, "drift_of_the_total_energy_%_of_the_kick": 0.3}, {"kick_eV": 8.301, "outcome": "O leaves", "after_fs": 62, "steps_calculated": 31, "highest_rise_Å": 2.47, "kinetic_energy_along_the_normal_eV": 0.39, "binding_that_remains_eV": 0.07, "spare_eV": 0.26, "gained_by_changes_of_spin_state_eV": 0.01, "drift_of_the_total_energy_%_of_the_kick": 0.7}, {"kick_eV": 11.26, "outcome": "O leaves", "after_fs": 32, "steps_calculated": 29, "highest_rise_Å": 2.49, "kinetic_energy_along_the_normal_eV": 3.42, "binding_that_remains_eV": 0.09, "spare_eV": 3.28, "drift_of_the_total_energy_%_of_the_kick": 0.5}], "the_slowest_flight_that_left": {"about": "In r²SCAN, after the kick of 8.301 eV. The rise, the kinetic energy and the pull are along the normal, for the centre of mass of the kicked atoms with any ligands that hung on them, less any that have broken away. Their moment is that within the PAW spheres, which hold only part of it.", "columns": ["fs", "rise_Å", "kinetic_energy_eV", "the_cell's_potential_energy_eV", "pull_back_eV_per_Å", "moment_μB"], "rows": [[5.83, 0.53, 4.95, 3.36, 8.05, 0.0], [14.12, 1.05, 2.21, 5.88, 3.58, 1.06], [26.5, 1.56, 0.96, 7.0, 1.48, 1.33], [43.75, 2.06, 0.52, 7.19, 0.46, 1.5]], "hardest_pull_eV_per_Å": 8.26, "at_a_rise_of_Å": 0.44, "as_O_comes_clear": {"angle_from_the_normal_deg": 18, "kinetic_energy_of_its_sideways_motion_eV": 0.04, "kinetic_energy_of_the_slab_eV": 0.62, "largest_move_of_an_atom_of_the_slab_Å": 0.49}}, "least_energy_of_a_particle_that_could_give_the_kick": {"about": "By the kinematics of one elastic head-on collision, from the r²SCAN threshold. They hold only for one direct hit from behind the atom, as by an electron that has crossed a thin foil, and aren't thresholds for a plasma's ions.", "an_ion_eV": {"He": 12.6, "Ne": 8.19, "Ar": 9.9, "Kr": 15.0, "Xe": 20.9}, "an_electron_keV": 55.9}, "tests_of_the_method": {"The frozen removal energy in r²SCAN on a shifted 2×2 mesh": {"eV": 7.97, "difference_eV": 0.14, "difference_%": 1.8}, "The frozen removal energy in r²SCAN with harder or semicore PAW files at 600 eV": {"eV": 7.96, "difference_eV": 0.13, "difference_%": 1.6}, "The whole search in r²SCAN with half the time step": {"eV": 8.07, "difference_eV": -0.01, "difference_%": -0.2, "between_eV": [7.855, 8.287], "note": "The kicks that were tried don't resolve this difference."}}, "structure": {"about": "In Å, with atoms counted from 0.", "cell": [[10.416, 0.0, 0.0], [-0.042, 10.416, 0.0], [0.0, 0.0, 29.8]], "symbols": ["O", "O", "O", "O", "O", "O", "O", "O", "O", "O", "W", "W", "W", "W", "O", "O", "O", "O", "W", "W", "W", "W", "O", "O", "O", "O", "O", "O", "O", "O", "O", "O", "O", "O", "O", "O", "O", "O", "O", "O", "O", "O", "W", "W", "W", "W", "O", "O", "O", "O", "W", "W", "W", "W", "O", "O", "O", "O", "O", "O", "O", "O", "O", "O", "O", "O", "O", "O", "O", "O", "O", "O", "O", "O", "W", "W", "W", "W", "O", "O", "O", "O", "W", "W", "W", "W", "O", "O", "O", "O", "O", "O", "O", "O", "O", "O", "O", "O", "O", "O", "O", "O", "O", "O", "O", "O", "W", "W", "W", "W", "O", "O", "O", "O", "W", "W", "W", "W", "O", "O", "O", "O", "O", "O", "O", "O", "O", "O"], "positions": [[9.612, 6.32, 2.0], [4.424, 1.112, 2.0], [9.318, 1.441, 2.007], [4.089, 6.649, 2.007], [2.88, 4.854, 3.699], [8.067, 10.062, 3.699], [7.852, 7.489, 3.782], [2.665, 2.281, 3.782], [5.56, 5.126, 3.781], [0.332, 10.335, 3.781], [4.048, 6.331, 3.662], [9.276, 1.123, 3.662], [9.336, 6.256, 3.661], [4.149, 1.048, 3.661], [8.126, 4.812, 3.746], [2.897, 10.02, 3.746], [0.051, 7.768, 4.194], [5.28, 2.56, 4.194], [6.672, 3.763, 4.408], [1.444, 8.971, 4.408], [1.564, 3.659, 4.407], [6.751, 8.867, 4.407], [0.368, 5.108, 4.168], [5.555, 10.316, 4.168], [2.628, 7.508, 4.171], [7.856, 2.3, 4.171], [0.109, 2.528, 4.24], [5.297, 7.736, 4.24], [4.067, 5.947, 5.964], [9.296, 0.739, 5.964], [8.992, 6.228, 5.976], [3.805, 1.02, 5.976], [1.916, 3.687, 6.095], [7.103, 8.895, 6.095], [6.723, 4.072, 6.104], [1.494, 9.28, 6.104], [0.395, 7.387, 7.666], [5.624, 2.179, 7.666], [8.207, 2.538, 7.728], [2.978, 7.746, 7.728], [0.05, 4.708, 7.725], [5.237, 9.916, 7.725], [9.402, 6.202, 7.665], [4.214, 0.994, 7.665], [4.115, 6.31, 7.664], [9.344, 1.102, 7.664], [0.459, 2.131, 7.727], [5.646, 7.339, 7.727], [2.626, 5.152, 8.223], [7.813, 10.36, 8.223], [1.601, 3.622, 8.293], [6.788, 8.83, 8.293], [6.707, 3.694, 8.293], [1.478, 8.902, 8.293], [-0.018, 9.959, 8.222], [5.211, 4.751, 8.222], [8.226, 7.699, 8.233], [3.039, 2.491, 8.233], [7.883, 5.107, 8.284], [2.654, 10.315, 8.284], [9.741, 6.237, 9.857], [4.554, 1.029, 9.857], [9.432, 1.367, 9.868], [4.203, 6.575, 9.868], [1.487, 8.469, 9.983], [6.715, 3.261, 9.983], [1.208, 3.572, 9.993], [6.396, 8.78, 9.993], [3.085, 4.718, 11.526], [8.272, 9.926, 11.526], [7.954, 7.364, 11.652], [2.767, 2.156, 11.652], [5.782, 5.137, 11.643], [0.553, 10.345, 11.643], [4.217, 6.107, 11.549], [9.446, 0.899, 11.549], [9.335, 6.154, 11.55], [4.147, 0.946, 11.55], [8.34, 4.663, 11.566], [3.111, 9.871, 11.566], [0.065, 7.718, 12.185], [5.294, 2.51, 12.185], [6.788, 3.505, 12.2], [1.559, 8.713, 12.2], [1.523, 3.602, 12.2], [6.711, 8.81, 12.2], [0.547, 5.167, 12.09], [5.734, 10.375, 12.09], [2.766, 7.332, 12.114], [7.995, 2.124, 12.114], [0.139, 2.46, 12.232], [5.326, 7.668, 12.232], [4.197, 5.737, 13.736], [9.426, 0.53, 13.736], [9.055, 6.05, 13.744], [3.868, 0.842, 13.744], [1.951, 3.639, 13.891], [7.138, 8.847, 13.891], [6.901, 3.904, 13.896], [1.672, 9.112, 13.896], [0.382, 7.296, 15.554], [5.611, 2.088, 15.555], [8.271, 2.3, 15.684], [3.043, 7.508, 15.684], [0.109, 4.654, 15.711], [5.296, 9.862, 15.711], [9.443, 6.119, 15.431], [4.256, 0.911, 15.431], [4.307, 6.053, 15.436], [9.536, 0.845, 15.436], [0.447, 2.049, 15.613], [5.635, 7.257, 15.613], [2.776, 5.05, 16.196], [7.964, 10.258, 16.196], [1.695, 3.56, 16.216], [6.882, 8.768, 16.216], [6.944, 3.512, 16.193], [1.715, 8.72, 16.193], [0.086, 9.851, 16.054], [5.315, 4.643, 16.054], [8.252, 7.511, 16.069], [3.065, 2.303, 16.069], [8.027, 4.997, 16.246], [2.798, 10.205, 16.246], [1.591, 8.35, 17.839], [6.82, 3.143, 17.839], [1.351, 3.443, 17.868], [6.539, 8.651, 17.868]], "held_atoms": [0, 1, 2, 3, 4, 5, 6, 7, 8, 9, 10, 11, 12, 13, 14, 15, 16, 17, 18, 19, 20, 21, 22, 23, 24, 25, 26, 27, 28, 29, 30, 31, 32, 33, 34, 35, 36, 37, 38, 39, 40, 41, 42, 43, 44, 45, 46, 47, 48, 49, 50, 51, 52, 53, 54, 55, 56, 57, 58, 59, 60, 61, 62, 63], "kicked_atoms": [126], "direction_of_the_kick": [0, 0, 1], "moves_of_over_0.2_Å_by_the_end_of_the_trial_at_8.301_eV": {"O 104": [0.1, 0.04, 0.42], "O 110": [0.08, 0.02, 0.48], "O 112": [0.03, -0.1, 0.19], "O 121": [0.04, 0.07, 0.23], "O 126": [0.38, 0.12, 2.47]}}, "run_times": ["r²SCAN relaxation in VASP (128 atoms): 1,668 s on 32 vCPUs (AMD EPYC).", "single point in VASP (r²SCAN), 9 runs (127 to 128 atoms): 156 to 2,080 s each on 32 vCPUs (AMD EPYC, Intel Xeon).", "single points of a free atom or molecule in VASP, in several spin states (r²SCAN), 2 runs (1 atoms): 37 to 46 s each on 16 vCPUs (AMD EPYC).", "a leg of a r²SCAN trajectory in VASP, 12 runs (128 atoms): 1,547 to 6,216 s each on 32 vCPUs (AMD EPYC, Intel Xeon).", "single points in VASP (r²SCAN, r²SCAN+rVV10, PBEsol, RPBE), 2 runs (127 to 128 atoms): 220 to 1,120 s each on 32 vCPUs (AMD EPYC).", "single points of a free atom or molecule in VASP, in several spin states (r²SCAN, r²SCAN+rVV10, PBEsol, RPBE) (1 atoms): 45 s on 16 vCPUs (AMD EPYC).", "r²SCAN single point in VASP, with Bader's charges by critic2 (128 atoms): 182 s on 32 vCPUs (Intel Xeon).", "single points in VASP (r²SCAN, HSE06), 2 runs (127 to 128 atoms): 882 to 5,362 s each on 32 vCPUs (AMD EPYC).", "single points of a free atom or molecule in VASP, in several spin states (r²SCAN, HSE06) (1 atoms): 55 s on 16 vCPUs (AMD EPYC)."]}